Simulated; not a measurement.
{"formula": "ScFe2Ge2", "space_group": "Pbcm", "property": "orbital make-up of the electronic states", "method": {"name": "r²SCAN, with Löwdin's projections of the states", "program": "our DFT code", "known_error": "In our tests on 61 crystals, our DFT code and VASP agreed within 0.05 eV on a centre and 1 point on a share nine times in ten, but another choice of orbitals often changes a share by 10 to 60% of itself, and typically moves a centre by 0.1 eV, or by 0.3 for an early metal's d and 0.7 for a metal's p."}, "notes": ["Our DFT code projects the states on free atoms' orbitals, made orthogonal by Löwdin's method, and our own script averages over energy, so counts and shares are approximate.", "A shell's centre is the mean energy of the middle 80% of its filled states, over all its element's atoms, and its marks are the means around their 10% and 90% points. Its count includes its share of the bonds, so a formally empty shell has one too.", "Energies are from the valence-band top, and states are counted down to −12 eV, or −17 for Sc 3d, Ge 4s and Ge 4p. A shell may have gaps between its marks, so its centre is a mean and needn't be a level. Weight in a distant band can pull a mark far out, and the centre too.", "The shares of the highest filled and the lowest empty state are means over any states that are degenerate with them. Those within 0.3 eV can differ, since a flatter band nearby can outweigh that state.", "The rest of the states lies in shells that aren't named, such as most elements' outer s, or in no orbital, as between the atoms. Most metals' empty p shells aren't projected on, so their neighbours' counts and shares take in part of that weight.", "The d shell of Sc is wide enough to take in part of the neighbours' states, so its weight in the filled states can be too high.", "The remaining notes are on the crystal's structure and ground state.", "r²SCAN puts the magnetic metals Cr, Fe and Co too low in energy beside many of their compounds, so one that has been made can seem unstable, most of all where that element is among its competing phases.", "r²SCAN can choose the wrong magnetic order, or give one to a crystal that really has none."], "caution": "The crystal's structure or ground state is in some doubt; see the notes after the results.", "structure": {"cell": {"a": 7.666, "b": 7.253, "c": 5.211}, "sites": [["Sc", "4d", 0.2451, 0.0939, 0.25], ["Fe", "4c", 0.6158, 0.25, 0], ["Fe", "4d", 0.1135, 0.4867, 0.25], ["Ge", "4c", 0.9505, 0.25, 0], ["Ge", "4d", 0.4134, 0.442, 0.25]], "relaxed_in": "r²SCAN", "starting_structure": "a guess, made by putting other elements into another crystal's structure, and relaxing or resizing it with learned potentials"}, "values": {"filled_shells": {"Sc 3d": {"electrons_per_atom": 2.0, "centre_eV": -2.39, "lower_mark_eV": -7.1, "upper_mark_eV": -0.6}, "Fe 3d": {"electrons_per_atom": 6.9, "centre_eV": -2.4, "lower_mark_eV": -4.3, "upper_mark_eV": -0.7}, "Ge 4s": {"electrons_per_atom": 1.4, "centre_eV": -9.52, "lower_mark_eV": -11.6, "upper_mark_eV": -5.0}, "Ge 4p": {"electrons_per_atom": 3.1, "centre_eV": -3.86, "lower_mark_eV": -7.2, "upper_mark_eV": -1.4}}, "shares_within_0.3_eV_of_the_valence_band_top_percent": {"Fe 3d": 71, "Sc 3d": 11, "Ge 4p": 10, "Ge 4s": 1, "the rest": 6}, "shares_within_0.3_eV_of_the_conduction_band_bottom_percent": {"Fe 3d": 55, "Sc 3d": 23, "Ge 4p": 13, "Ge 4s": 2, "the rest": 6}, "shares_of_the_highest_filled_state_percent": {"Fe 3d": 76, "Ge 4p": 10, "Sc 3d": 7, "Ge 4s": 1, "the rest": 6}, "shares_of_the_lowest_empty_state_percent": {"Fe 3d": 48, "Sc 3d": 30, "Ge 4p": 14, "Ge 4s": 1, "the rest": 7}}, "ground_state": {"method": "r²SCAN", "program": "our DFT code", "energy_above_hull_meV_per_atom": 42, "magnetic_order": "antiferromagnetic"}, "notes_on_the_results": {"notes": ["The remaining notes are on the crystal's structure and ground state.", "Another structure of this formula, one built by analogy with a form of YFe₂Ge₂, in space group I4/mmm, lies 22 meV per atom below the crystal.", "Calculated moments can open a gap as narrow as this crystal's in one that is really a metal, as r²SCAN's do in TaSe₂, though a real gap may also be wider."]}, "run_times": {"this_property": ["Our DFT code, r²SCAN single point with density of states (20 atoms, 96 k-points, 704-point k-mesh for the density of states, spin-polarised): 6.0 min on 16 vCPUs (Intel Xeon)."]}}